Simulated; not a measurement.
{"formula": "AlP3O9", "space_group": "P2_1/c", "property": "band gap under pressure", "method": {"name": "r²SCAN, from cells of slightly less and more volume with the shape and atoms relaxed, at 0 K", "program": "dft", "known_error": "In our tests of r²SCAN on nine mostly stiff crystals without moments, the gap's dE/d ln V was on average 1.0 eV from the measured one and its dE/dP 7 meV per GPa, though a soft crystal's error per GPa can be many times that."}, "notes": ["The remaining notes are on the crystal's structure and ground state.", "The gap in r²SCAN is typically 20 to 30% too narrow, by our tests."], "caution": "Some of these results are doubtful; see the notes after them.", "values": {"gap_slope_with_pressure_meV_per_GPa": null, "gap_slope_with_log_volume_eV": null, "least_direct_gap_slope_with_log_volume_eV": null, "hydrostatic_bulk_modulus_GPa": 61.4}, "structure": {"cell": {"a": 6.108, "b": 15.115, "c": 8.218, "beta": 105.13}, "sites": [["Al", "4e", 0.1149, 0.1381, 0.3768], ["P", "4e", 0.1451, 0.0443, 0.718], ["P", "4e", 0.2013, 0.1627, 0.017], ["P", "4e", 0.4154, 0.6128, 0.2096], ["O", "4e", 0.0548, 0.0151, 0.3395], ["O", "4e", 0.0655, 0.1542, 0.142], ["O", "4e", 0.1497, 0.0764, 0.9024], ["O", "4e", 0.1652, 0.1216, 0.6111], ["O", "4e", 0.1746, 0.2416, 0.9076], ["O", "4e", 0.1945, 0.6581, 0.1447], ["O", "4e", 0.3743, 0.5121, 0.2536], ["O", "4e", 0.4226, 0.1148, 0.3972], ["O", "4e", 0.4656, 0.1523, 0.1084]], "relaxed_in": "r²SCAN", "starting_structure": "a measured one from the Crystallography Open Database"}, "ground_state": {"method": "r²SCAN", "program": "dft", "energy_above_hull_meV_per_atom": 0, "band_gap_eV": 6.8, "magnetic_order": "none"}, "notes_on_the_results": {"notes": ["With 2% less and more volume (steps of 0.02 in ln V), and the shape and atoms relaxed, the pressure changes by +1.25 and −1.20 GPa, which is a bulk modulus of 61.4 GPa. Each 1% of volume changes a by 0.25%, b by 0.43% and c by 0.29%, and the angles too.", "The r²SCAN gap changes by +52 meV when squeezed and by −67 meV when stretched. Those make no single slope. The squeezed side alone gives a dE/d ln V of −2.59 eV and the stretched side −3.34, and neither counts as a result.", "The least direct gap changes by +46 meV when squeezed and by −55 meV when stretched. Those make no single slope. The squeezed side alone gives a dE/d ln V of −2.31 eV and the stretched side −2.74, and neither counts as a result."]}, "run_times": {"this_property": ["r²SCAN relaxation in a fixed cell, 7 runs (52 atoms, 60 k-points): from 44 s (3 steps) to 94 s (5 steps) on 16 vCPUs (AMD EPYC), summing to 8.1 min.", "r²SCAN single point with band energies, 3 runs (52 atoms, 12 k-points, bands at 48 k-points): 29 to 34 s each on 16 vCPUs (AMD EPYC), summing to 93 s.", "Together these used 2.6 vCPU-hours."]}}